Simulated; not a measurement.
{"subject": "A step of wet etching: the Ge–H bond of GeH(GeH₃)₂–H, attacked in water by HF, with 4 further water molecules", "context": "The cluster is a free molecule that stands for one site of germanium, with no lattice to hold it. The etchant is met in dilute HF. Clusters and etchants are crossed systematically, so this needn't be a workable etch, and one step's rate isn't a film's etch rate.", "cluster_smiles": "[GeH3][GeH:1]([GeH3])[H:2]", "etchant_smiles": "[FH:3]", "numbered_atoms": "1 is the centre, 2 leaves it, and 3 or an atom like it attacks. Protons on N, O, S and halogens are free to move, so the names are of the starting forms.", "total_charge": 0, "method": {"search": "A learned potential (OrbMol-v2), with a correction for the solvent that we fitted to DFT, searched at random for the complexes, intermediates and saddles, with protons passing directly or by way of the other molecules. It kept only paths on which the named etchant breaks the named bond, though a water may bind the centre too, and which leave the cluster's other bonds whole. So an attack by another of the molecules, on another bond or on a capping group may be faster. Most of that search ran on a quicker network that we taught to copy the potential, which then refined the lowest. All structures are closed shells, so no path by way of radicals, or of the solid's own electrons and holes, was searched.", "structures_and_vibrations": "B3LYP-D4 in PySCF, in a C-PCM continuum of water with SMD's radii (but at least 2 Å for metals), then converged the lowest candidates, followed each saddle downhill to both its ends by relaxations in short steps, and gave the vibrations, by differences of its forces. Its basis is def2-SVP on H to F, and def2-TZVP on heavier atoms without the main groups' f functions, with diffuse functions on N, chalcogens and halogens. Every structure, vibration and energy here is from DFT or beyond. ", "energies": "Final energies are single points by PySCF, in the def2-TZVPD basis with density fitting, in SMD's continuum of water at 25 °C, with SMD18's radii for Br and I and at least 2 Å for each metal. Elements past Kr have def2's scalar-relativistic core potentials, and there is no other relativity, no spin–orbit coupling and no counterpoise correction. The second continuum is C-PCM, with 1.2 times the van der Waals radii (1.32 Å for H, and at least 2.4 Å for metals) and no surface tensions. The values in a vacuum are on the same structures. There most ions with two or more negative charges don't bind their last electrons, which only the basis holds in. CCSD(T) is a composite estimate of its basis limit in a vacuum, with ωB97M-V's solvation energy added: Hartree–Fock in quadruple zeta, MP2's correlation extrapolated from triple and quadruple zeta (both by PySCF), and Psi4's DLPNO-CCSD(T) less its local MP2 in triple zeta, with its normal cut-offs, but for a tight one on pairs and looser ones on triples. The bases are jun-cc-pV(n+d)Z for H, B to F and Al to Cl, cc-pwCVnZ for the d block, and aug-cc-pwCVnZ less its highest diffuse shell for the heavier p block, with core potentials from Cu on. The d block's outer cores and the heavier p block's d shells are correlated, and other cores are frozen. On 14 small reactions of ours, the local approximation was 0.014 eV (0.6% of their mean size) from canonical CCSD(T) on average, and at most 0.04 eV (3%), and bound every complex a little too weakly.", "charges_and_bond_orders": "Charges, Wiberg's bond orders (both in intrinsic atomic orbitals) and frontier levels are ωB97M-V's in SMD. Atoms are numbered by their lines in that point's own structure, and angles are in degrees.", "free_energies": "A free energy adds to each method's energy the zero-point and thermal terms of a rigid rotor and harmonic oscillator, with Grimme's free-rotor entropy for soft modes, at 1 mol/L. Each state is the lowest arrangement that was found for it, with no symmetry number or entropy of conformers, so values are for one bond. Changes of conformer and of hydrogen bonds, the moves of protons away from an intermediate's centre or within the reactants' and products' complexes, and a metal's uptake of water are all taken to be fast.", "barriers_and_rates": "The barrier is the largest rise in free energy along the path, from the separate reactants, their complex, or any intermediate that is reached before that rise's top. B3LYP-D4, with estimated thermal terms, judges which minima off the path are so reached. But where such a minimum seemed deep enough to raise the barrier, and its way in lay within about 30 kJ/mol of that top, ωB97M-V at 25 °C settles it for all methods. Every method's barrier is along the path that is lowest by ωB97M-V, which needn't be its own lowest. Rates are Eyring's, with no tunnelling or recrossing. The continuum is that of pure water at 25 °C at every temperature, which is a rough stand-in for a hot or concentrated bath, and its own entropy is counted in the energy. Bringing molecules together costs a gas's entropy here, so a barrier from the separate reactants probably grows too fast with temperature, by roughly 15 kJ/mol in 100 K, and these rates give no reliable activation energy."}, "known_errors": "These calculations missed their check against measurements, in every method. On 31 measured rates of molecules in water, ωB97M-V's barriers are 13 kJ/mol (17%) off on average, which is over a hundredfold in rate. It orders 49 of 53 clearly different pairs of molecules' rates rightly, but its differences are about as far off as the measured ones are large. Against 19 etch rates of Si, Ge and their compounds, each taken as one site's barrier, it's 27 kJ/mol (30%) off, and orders only 16 of 21 clear pairs rightly, so it doesn't predict selectivities. Its 22 activation energies are 30 kJ/mol (51%) too low on average. No molecule tested an oxidation, fluoride's attack on Si, or any bond of Si or Ge but Si–O, and nothing tested HfO₂, ZrO₂, a low-k film or any III–V compound but AlN. For bonds of Ge, ωB97M-V rightly makes SiGe slower than Si in TMAH, but with a barrier 40 kJ/mol (46%) too high. That of Ge in H₂O₂ is 57 (83%) too high, which wrongly makes it slower than Si there, though it really etches far faster. In our own tests, three new searches in place of the one, with an earlier and less thorough way of following them up, moved 102 barriers by 4 kJ/mol (6%) on average, 13 of them by over 10, and by at most 26. Converging and vibrating the structures again in a triple-zeta basis on every atom moved 21 smaller cases' barriers by 1.2 kJ/mol (1.4%) on average, and by at most 4. The forces leave out the grid's response. Adding it, on a finer grid, moved 34 structures' free energies by 0.3 kJ/mol on average (0.4% of a typical barrier), and by at most 3.", "separate_reactants": {"about": "The zero of every level is the cluster alone at 1 mol/L, and the etchant together with its waters at 1 mol/L, each in the continuum.", "cluster": {"centre": "Ge2", "centre's_charge": 0.15, "centre's_neighbours": [{"atoms": "Ge2–H7", "group": "H, which leaves", "length_ang": 1.546, "bond_order": 0.97, "charge": -0.08}, {"atoms": "Ge2–Ge1", "group": "GeH₃", "length_ang": 2.437, "bond_order": 0.99, "charge": 0.28, "angle_from_the_leaving_atom": 110}, {"atoms": "Ge2–Ge3", "group": "GeH₃", "length_ang": 2.437, "bond_order": 0.99, "charge": 0.28, "angle_from_the_leaving_atom": 110}, {"atoms": "Ge2–H8", "group": "H", "length_ang": 1.546, "bond_order": 0.97, "charge": -0.08, "angle_from_the_leaving_atom": 107}], "highest_filled_eV": -9.348, "lowest_empty_eV": 1.337}, "etchant_with_its_waters": {"molecules": "HF + 4 H₂O", "highest_filled_eV": -11.544, "imaginary_modes_counted_as_real_per_cm": ["13i"]}}, "mechanism": "direct: no adduct of the new group was found to lie on the path", "lowest_path_found": [{"point": "the reactants' complex", "molecules": "Ge₃H₈ + HF + 4 H₂O", "free_energy_at_25_C_kJ_per_mol": {"ωB97M-V": 26.2, "PBE0-D3(BJ)": 24.7, "r²SCAN-D4": 25.8, "LC-ωPBE-D3(BJ)": 24.2, "ωB97M-V in C-PCM": 47.7}, "energy_without_thermal_terms_by_ωB97M-V_kJ_per_mol": -29.0, "centre": "Ge2", "centre's_charge": 0.14, "centre's_neighbours": [{"atoms": "Ge2–H4", "group": "H, which leaves", "length_ang": 1.541, "bond_order": 0.96, "charge": -0.08}, {"atoms": "Ge2–Ge1", "group": "GeH₃", "length_ang": 2.438, "bond_order": 0.99, "charge": 0.27, "angle_from_the_leaving_atom": 109}, {"atoms": "Ge2–Ge3", "group": "GeH₃", "length_ang": 2.436, "bond_order": 1.0, "charge": 0.27, "angle_from_the_leaving_atom": 110}, {"atoms": "Ge2–H13", "group": "H", "length_ang": 1.547, "bond_order": 0.97, "charge": -0.07, "angle_from_the_leaving_atom": 107}], "imaginary_modes_counted_as_real_per_cm": ["1i"]}, {"point": "saddle 1", "what": "Between the two ends of its descents, Ge2–F5 forms, Ge2–H4 breaks, H18 moves from O6 to O9, H19 moves from F5 to O6, H21 moves from O7 to O8, H22 moves from O8 to H4 and H24 moves from O9 to O7.", "unstable_mode_per_cm": "1098i", "that_mode_mostly_changes": ["H4–H22", "O8–H22"], "free_energy_at_25_C_kJ_per_mol": {"ωB97M-V": 142.8, "PBE0-D3(BJ)": 138.7, "r²SCAN-D4": 125.8, "LC-ωPBE-D3(BJ)": 145.5, "ωB97M-V in C-PCM": 156.9}, "energy_without_thermal_terms_by_ωB97M-V_kJ_per_mol": 90.1, "centre": "Ge2", "centre's_charge": 0.4, "centre's_neighbours": [{"atoms": "Ge2–H4", "group": "H, which leaves", "length_ang": 1.812, "bond_order": 0.45, "charge": -0.23}, {"atoms": "Ge2–Ge1", "group": "GeH₃", "length_ang": 2.438, "bond_order": 0.97, "charge": 0.28, "angle_from_the_leaving_atom": 90}, {"atoms": "Ge2–Ge3", "group": "GeH₃", "length_ang": 2.438, "bond_order": 0.97, "charge": 0.27, "angle_from_the_leaving_atom": 93}, {"atoms": "Ge2–F5", "group": "F", "length_ang": 2.077, "bond_order": 0.29, "charge": -0.68, "hydrogen_bonds_accepted": 1, "angle_from_the_leaving_atom": 176}, {"atoms": "Ge2–H13", "group": "H", "length_ang": 1.543, "bond_order": 0.94, "charge": -0.08, "angle_from_the_leaving_atom": 87}], "other_changing_bonds": [{"atoms": "H4–H22", "length_ang": 1.036, "bond_order": 0.36}, {"atoms": "O7–H21", "length_ang": 1.534, "bond_order": 0.19}, {"atoms": "O8–H21", "length_ang": 1.03, "bond_order": 0.65}, {"atoms": "O8–H22", "length_ang": 1.198, "bond_order": 0.44}]}, {"point": "the products' complex", "molecules": "Ge₃H₇F + H₂ + 4 H₂O", "free_energy_at_25_C_kJ_per_mol": {"ωB97M-V": 21.4, "PBE0-D3(BJ)": 34.4, "r²SCAN-D4": 25.9, "LC-ωPBE-D3(BJ)": 29.7, "ωB97M-V in C-PCM": 38.5}, "energy_without_thermal_terms_by_ωB97M-V_kJ_per_mol": -18.0, "centre": "Ge2", "centre's_charge": 0.6, "centre's_neighbours": [{"atoms": "Ge2–H4", "group": "H₂, which leaves", "length_ang": 3.11, "bond_order": 0, "charge": 0.01}, {"atoms": "Ge2–Ge1", "group": "GeH₃", "length_ang": 2.445, "bond_order": 0.97, "charge": 0.28}, {"atoms": "Ge2–Ge3", "group": "GeH₃", "length_ang": 2.446, "bond_order": 0.96, "charge": 0.28}, {"atoms": "Ge2–F5", "group": "F", "length_ang": 1.846, "bond_order": 0.55, "charge": -0.59, "hydrogen_bonds_accepted": 1}, {"atoms": "Ge2–H13", "group": "H", "length_ang": 1.544, "bond_order": 0.94, "charge": -0.07}], "imaginary_modes_counted_as_real_per_cm": ["52i"]}], "barrier": {"at_25_C_kJ_per_mol": {"ωB97M-V": 142.8, "PBE0-D3(BJ)": 138.7, "r²SCAN-D4": 125.8, "LC-ωPBE-D3(BJ)": 145.5, "ωB97M-V in C-PCM": 156.9}, "range_over_the_methods_kJ_per_mol": 31.1, "that_range_as_percent_of_ωB97M-V's_barrier": 22, "by_ωB97M-V_it_runs": "from the separate reactants to saddle 1", "its_parts_by_ωB97M-V_kJ_per_mol": {"energy_in_a_vacuum": 113.5, "the_continuum": -23.4, "zero_point_energy": -3.0, "thermal_enthalpy": 0.2, "minus_T_times_entropy": 55.5}, "the_same_rise_by_the_structures'_B3LYP-D4_kJ_per_mol": 143.2}, "rates": [{"celsius": 25, "barrier_by_ωB97M-V_kJ_per_mol": 142.8, "log10_of_the_rate_per_second_with_1_mol_per_L_of_etchant": {"ωB97M-V": -12.2, "PBE0-D3(BJ)": -11.5, "r²SCAN-D4": -9.2, "LC-ωPBE-D3(BJ)": -12.7, "ωB97M-V in C-PCM": -14.7}, "log10_of_the_dilute_rate_constant_from_the_separate_reactants_by_ωB97M-V_L_per_mol_s": -12.2}, {"celsius": 80, "barrier_by_ωB97M-V_kJ_per_mol": 153.3, "log10_of_the_rate_per_second_with_1_mol_per_L_of_etchant": {"ωB97M-V": -9.8, "PBE0-D3(BJ)": -9.2, "r²SCAN-D4": -7.3, "LC-ωPBE-D3(BJ)": -10.2, "ωB97M-V in C-PCM": -11.9}}], "net_reaction": {"about": "That bond's reaction with the neutral reagent, between separate molecules in the continuum with no explicit water, each at 1 mol/L but for water, which is pure. Against eight measured equilibria, ωB97M-V's net reactions are 28 kJ/mol (109%) too favourable for the four in which HF replaces a borate's OH, and 6 (47%) off on average for the rest. Against the NBS tables (Wagman et al., J. Phys. Chem. Ref. Data 11, Suppl. 2, 1982), ωB97M-V in SMD hydrates a lone HF 14 kJ/mol (43%) too weakly, and a water 4 kJ/mol (16%) too strongly, which by itself makes the side with HF too high.", "smiles": "F + [GeH3][GeH2][GeH3] >> [F][GeH]([GeH3])[GeH3] + [H][H]", "free_energy_at_25_C_kJ_per_mol": {"ωB97M-V": -27.2, "PBE0-D3(BJ)": -18.7, "r²SCAN-D4": -31.8, "LC-ωPBE-D3(BJ)": -21.8, "CCSD(T)": -19.0, "ωB97M-V in C-PCM": -24.4}, "energy_without_thermal_terms_by_ωB97M-V_kJ_per_mol": -21.5}, "starts_in_the_search": 10366, "series": ["Ge–H, with H or GeH₃ on the centre, in which what changes is the number of GeH₃ groups on the centre", "MH–H with two M′H₃ groups, in which what changes is the elements M and M′", "GeH(GeH₃)₂–H with each etchant"], "structures_ang": {"the separate cluster": ["Ge 0.078 -1.775 1.013", "Ge -0.942 0.286 0.205", "Ge 0.616 1.564 -1.163", "H 1.325 -1.458 1.865", "H -0.905 -2.591 1.881", "H 0.518 -2.656 -0.175", "H -2.202 -0.053 -0.624", "H -1.400 1.145 1.406", "H -0.028 2.865 -1.689", "H 1.074 0.728 -2.376", "H 1.867 1.945 -0.344"], "the reactants' complex": ["Ge -1.392 -0.582 -2.688", "Ge -1.145 -1.498 -0.442", "Ge -2.378 -0.189 1.201", "H 0.351 -1.548 -0.074", "F 3.360 -0.688 0.156", "O 1.733 -0.785 2.369", "O 0.400 2.052 -0.454", "O 2.191 0.468 -1.595", "O 0.680 1.744 2.235", "H -0.172 -0.937 -3.566", "H -2.659 -1.133 -3.374", "H -1.508 0.956 -2.638", "H -1.663 -2.955 -0.424", "H -3.869 -0.591 1.192", "H -2.291 1.316 0.876", "H -1.831 -0.408 2.628", "H 2.848 -0.205 -0.602", "H 1.004 -1.373 2.115", "H 2.332 -0.795 1.592", "H -0.501 1.770 -0.676", "H 0.466 1.945 0.531", "H 1.481 1.050 -1.183", "H 1.720 -0.158 -2.168", "H 1.037 0.825 2.337", "H -0.194 1.718 2.652"], "saddle 1": ["Ge 0.130 1.224 -1.955", "Ge 1.627 0.752 -0.089", "Ge 1.136 -0.513 1.937", "H 2.280 -0.696 -0.962", "F 1.014 2.466 0.909", "O -1.533 2.341 1.437", "O -1.259 -2.207 -0.091", "O 0.965 -2.463 -1.339", "O -2.547 0.150 0.168", "H 0.984 1.704 -3.152", "H -0.890 2.328 -1.618", "H -0.628 -0.040 -2.400", "H 3.042 1.360 -0.189", "H -0.336 -0.352 2.360", "H 2.020 0.038 3.078", "H 1.443 -2.014 1.769", "H -1.617 2.234 2.396", "H -2.146 0.933 0.628", "H -0.553 2.409 1.268", "H -1.157 -2.546 0.811", "H 0.073 -2.319 -0.844", "H 1.658 -1.507 -1.133", "H 0.763 -2.453 -2.291", "H -1.669 -1.305 0.011", "H -2.797 0.478 -0.709"], "the products' complex": ["Ge -0.836 1.382 1.316", "Ge 0.139 2.097 -0.809", "Ge 2.331 1.218 -1.445", "H 2.118 3.782 0.900", "F -0.994 1.351 -2.061", "O -2.763 -1.882 0.315", "O 1.087 -2.145 -0.131", "O -1.037 -1.410 -1.752", "O -0.703 -2.903 1.821", "H -0.155 0.093 1.800", "H -0.648 2.490 2.369", "H -2.342 1.128 1.108", "H -0.059 3.597 -1.113", "H 2.936 0.450 -0.256", "H 2.147 0.258 -2.634", "H 3.277 2.365 -1.845", "H 1.604 -1.399 0.210", "H 2.135 3.138 1.307", "H -3.000 -1.017 0.686", "H -0.213 -1.598 -1.242", "H 0.521 -2.435 0.627", "H -2.200 -1.669 -0.474", "H -1.020 -0.449 -1.926", "H -0.817 -3.863 1.888", "H -1.507 -2.579 1.342"]}, "run_times": ["search by a learned potential (OrbMol-v2) plus a model of solvation (25 atoms): 445 s on 32 vCPUs (AMD EPYC).", "convergence of saddles, with the descents to their ends, by B3LYP-D4 in C-PCM water, in PySCF (25 atoms): 704 s on 8 vCPUs (AMD EPYC).", "relaxation of the lowest candidates by B3LYP-D4 in C-PCM water, in PySCF, 2 runs (25 atoms): 501 to 529 s each on 8 vCPUs (AMD EPYC, Intel Xeon).", "vibrations by B3LYP-D4 in C-PCM water, in PySCF, 3 runs (25 atoms): 808 to 998 s each on 16 vCPUs (Intel Xeon).", "search by a learned potential (OrbMol-v2) plus a model of solvation, 3 runs (11 to 14 atoms): 69 to 386 s each on 16 vCPUs (AMD EPYC).", "relaxation of the lowest candidates by B3LYP-D4 in C-PCM water, in PySCF, 5 runs (2 to 14 atoms): 12 to 144 s each on 4 vCPUs (AMD EPYC).", "vibrations by B3LYP-D4 in C-PCM water, in PySCF, 5 runs (2 to 14 atoms): 4 to 311 s each on 4 vCPUs (AMD EPYC).", "search by a learned potential (OrbMol-v2) plus a model of solvation, 2 runs (2 atoms): 11 to 13 s each on 4 vCPUs (AMD EPYC).", "def2-TZVPD single points in PySCF, in four functionals in SMD water, and in ωB97M-V also in C-PCM and a vacuum, 8 runs (2 to 25 atoms): 5 to 1,020 s each on 4 vCPUs (AMD EPYC, Intel Xeon)."]}